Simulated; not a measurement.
{"formula": "CaV2Ga4", "space_group": "I4/mmm", "property": "relaxed structure and formation energy", "method": {"name": "r²SCAN", "program": "dft", "known_error": "On magnetic metals in our tests, it missed measured formation enthalpies by 0.08 eV per atom and volumes by 2% on average. Its competing phases and elements may have used any of our builds. Put on one zero, their energies agreed within 0.13 meV per atom in nine of ten, but about one magnetic run in fifty ended in another state."}, "notes": ["A learned potential took the relaxation's first steps, and DFT finished it. No distortion of lower symmetry was looked for, except any that an order of spins or orbitals brings, so the crystal may be unstable against one.", "The hull is built from a list of measured and predicted phases of these elements, in the same method. Most of those were relaxed by a learned potential and then loosely by DFT, which in a few left the potential's cell as it was.", "In our tests the cohesive energies of 22 transition metals missed by 0.4 eV per atom on average, and a compound carries its elements' errors in proportion.", "The states at the Fermi level are averaged over about 0.1 eV.", "The formation energy is relative to fcc Ca, bcc V and α-Ga.", "Our list of phases has no other structure of this formula, so none was compared.", "r²SCAN can give a metal moments that are too large, or that the real one lacks, and can choose the wrong order."], "values": {"formation_energy_eV_per_atom": -0.438, "energy_above_hull_meV_per_atom": 0, "cohesive_energy_eV_per_atom": 3.69, "band_gap_eV": 0.0, "states_at_fermi_level_per_eV_per_atom": 0.19, "unenhanced_sommerfeld_coefficient_mJ_per_K2_per_mol_of_atoms": 0.44, "density_g_per_cm3": 5.94, "volume_Å3_per_atom": 16.82, "magnetic_order": "antiferromagnetic", "kind_of_order_is_decided_in_this_method": true, "net_moment_μB_per_formula_unit": 0.0, "dimensions_of_bonding": 3, "is_polar": false, "nearest_neighbours_Å": {"Ga–Ga": 2.62, "V–V": 2.66, "Ca–Ga": 2.85}, "neighbours": {"Ca": "12 Ga (4 at 2.85 and 8 at 3.24 Å)", "V": "2 V at 2.66 Å and 8 Ga at 2.75 Å", "Ga": "4 Ga (2 at 2.62 and 2 at 2.84 Å), 4 V at 2.75 Å and 3 Ca (1 at 2.85 and 2 at 3.24 Å)"}, "shortest_distances_of_other_pairs_Å": {"Ca–V": 3.58}, "lowest_mixture_of_other_formulas": [{"formula": "VGa", "space_group": "P4/mmm", "share_of_atoms": 0.571, "formation_energy_eV_per_atom": -0.301, "structure_is_by_analogy": true}, {"formula": "CaGa2", "space_group": "P6_3/mmc", "share_of_atoms": 0.429, "formation_energy_eV_per_atom": -0.601, "structure_is_from": "the Materials Project"}], "energy_above_that_mixture_meV_per_atom": -8}, "structure": {"cell": {"a": 6.657, "c": 5.314}, "sites": [["Ca", "2a", 0, 0, 0], ["V", "4d", 0, 0.5, 0.25], ["Ga", "8h", 0.303, 0.303, 0]], "relaxed_in": "r²SCAN", "before_relaxation": {"source": "a calculated one, made by putting other elements into a structure from the Materials Project or the Crystallography Open Database and relaxing it with the learned potential PET-OMat", "space_group": "I4/mmm", "cell": {"a": 6.702, "c": 5.204}, "sites": [["Ca", "2a", 0, 0, 0], ["V", "4d", 0, 0.5, 0.25], ["Ga", "8h", 0.3, 0.3, 0]]}}, "notes_on_the_results": {"notes": ["Its electrons could fill whole bands, but these overlap the next by at least 0.72 eV."]}, "run_times": {"relaxation_and_ground_state": ["The learned potential PET-OMat, first guess at the structure, which DFT may not use (7 atoms): 7 s on 4 vCPUs (Intel Xeon).", "r²SCAN single point, 14 runs: from 5 s (7 atoms, 360 k-points, light settings) to 20 s (7 atoms, 768 k-points, spin-polarised) on 4 vCPUs, summing to 2.8 min.", "r²SCAN single point, 9 runs (spin-polarised): from 6 s (14 atoms, 180 k-points, light settings) to 18 s (28 atoms, 128 k-points, light settings) on 16 vCPUs (AMD EPYC), summing to 95 s.", "r²SCAN relaxation, 3 runs (spin-polarised): from 11 s (7 atoms, 7×7×7 k-mesh, 5 steps) to 15 s (14 atoms, 160 k-points, 6 steps) on 16 vCPUs (AMD EPYC), summing to 37 s.", "r²SCAN single point with band energies (14 atoms, 384 k-points, bands at 118 k-points, spin-polarised): 30 s on 16 vCPUs (AMD EPYC).", "Together these used 55 vCPU-minutes."]}}